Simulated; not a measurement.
{"material": "Pm-3m YbHg(110) on Pm-3m TiRu(110)", "family": "joints between two conductors", "design": {"substrate": "TiRu", "film": "YbHg", "fit": 1}, "method": "One abrupt interface between two stoichiometric slabs in vacuum, at 0 K, with the film strained to the substrate. Each crystal was relaxed beforehand in r²SCAN+rVV10 in VASP. The learned potential PET-MAD ranked its faces and endings, and with D3 chose the arrangement, and but for a ferromagnet set the film's thinning and inner displacements and each slab's far face, which DFT holds as they are. r²SCAN+rVV10 in our DFT code (PAW, 480 eV, dipole correction) relaxed up to 6 Å on each side of the interface, and the same atoms of each slab alone, for up to three pairs of endings. The values are those of the pair with the highest work of separation less what its two cuts cost in the potential.", "check_against_measurements": {"summary": "The works were compared with published values for 30 pairs. The 6 pairs of solid elements, whose values rest on estimated surface energies, were 0.27 J/m² off (root mean square), but the 24 of a metal on a carbide, nitride or boride, mostly measured as liquid drops and then raised by 28% (the median by which the solid metals' calculated surface energies exceed their liquids' measured surface tensions), were 1.3 J/m² too high on average, and their differences hardly beat predicting none (1.15 against 1.26 J/m²). The work functions of 41 faces, nearly all of elements, were 0.31 eV off, and 0.11 eV too low on average. Works between other compounds, and the distance, are unchecked. About a fifth of the library was added after this comparison: most of its magnets, ordered alloys and semimetals, every crystal of over 24 atoms, and those with Pr, Nd or a noble gas.", "properties": {"work of separation": {"bar": "missed, with an error in a change of 1.18 J/m², against a bar of 0.45 and 1.44 for predicting no change", "least_change_taken_as_resolved": "1.45 J/m²"}, "contact potential": {"bar": "missed, with an error in a change of 0.41 eV, against a bar of 0.30 and 0.82 for predicting no change", "least_change_taken_as_resolved": "0.45 eV"}}}, "warnings": ["Nothing tests whether the two crystals would react, or whether this interface could be grown. Other faces, endings or oxygen contents can give very different values."], "substrate": {"formula": "TiRu", "space_group": "Pm-3m", "lattice_lengths_A": [3.064, 3.064, 3.064], "face": "(110)", "cells_in_the_ending": 1, "outer_planes_before_relaxing": "TiRu, TiRu at 2.2 Å", "bare_work_function_eV": 4.61}, "film": {"formula": "YbHg", "space_group": "Pm-3m", "lattice_lengths_A": [3.637, 3.637, 3.637], "face": "(110)", "cells_in_the_ending": 1, "outer_planes_before_relaxing": "YbHg, YbHg at 2.6 Å", "bare_work_function_eV": 3.28}, "fit": "2 cells of YbHg(110) on 3 of TiRu(110), with [1-10] along [1-11], in 39.8 Å² and 56 atoms; the film is strained by +3.2% and +3.2% in the plane and −2.2% along its normal", "values": {"work_of_separation_J_per_m2": 2.69, "shortest_distance_across_A": 2.71, "contact_potential_eV": -1.33}, "standard_errors": {}, "definitions": {"work_of_separation_J_per_m2": "The energy to part the interface into two relaxed slabs, with the film still strained.", "shortest_distance_across_A": "The shortest distance between an atom of the substrate and one of the film.", "contact_potential_eV": "The film's work function less the substrate's, on the bare faces that join."}, "search": ["the learned potential PET-MAD, with D3's dispersion, relaxed 32 placings, and has a work of separation of 2.56 J/m² for this one", "TiRu ends, before relaxing and in one cell of its face, in TiRu, TiRu at 2.2 Å", "YbHg ends, before relaxing and in one cell of its face, in YbHg, YbHg at 2.6 Å", "the potential has no spin, and was given Ca in place of Yb"], "other_endings": [], "bonding": "shortest distance across 2.71 Å (Yb–Ru, the film's atom first); contacts within 1.17 times their covalent radii and 0.7 Å of both atoms' shortest: Yb–Ru 7.5 per nm² at 2.71–3.49 Å, Hg–Ru 5.0 per nm² at 2.82–2.83 Å, Hg–Ti 10.0 per nm² at 3.02–3.08 Å, Yb–Ti 5.0 per nm² at 3.11 Å", "structure": {"cell_A": [[3.064, 4.333, 0.0], [-6.127, 4.333, 0.0], [0.0, 0.0, 38.4]], "symbols": "Ti Ru Ti Ru Ti Ru Ti Ru Ti Ru Ti Ru Ti Ru Ti Ru Ti Ru Ti Ru Ti Ru Ti Ru Ti Ru Ti Ru Ti Ru Ti Ru Ti Ru Ti Ru Yb Hg Yb Hg Yb Hg Yb Hg Yb Hg Yb Hg Yb Hg Yb Hg Yb Hg Yb Hg", "substrate_atoms": 36, "positions_from_the_learned_potential_A": [[-3.06, 6.5, 7.21], [-1.52, 4.33, 7.38], [-3.06, 4.33, 9.34], [-1.53, 6.5, 9.41], [-3.07, 6.5, 11.55], [-1.53, 4.33, 11.58], [-3.07, 4.34, 13.71], [-1.53, 6.5, 13.71], [-3.07, 6.5, 15.92], [-1.53, 4.36, 15.87], [-3.04, 4.35, 18.02], [-1.5, 6.55, 18.0], [0.01, 2.17, 7.21], [-4.59, 4.33, 7.38], [-6.12, 4.33, 9.34], [-4.59, 6.5, 9.41], [-0.0, 2.17, 11.55], [-4.59, 4.33, 11.58], [-3.06, 8.66, 13.71], [-4.6, 6.5, 13.71], [0.0, 2.17, 15.91], [-4.6, 4.33, 15.86], [3.04, 4.32, 18.02], [-4.63, 6.45, 17.99], [-3.06, 2.17, 7.21], [1.54, 4.33, 7.38], [0.0, 4.33, 9.34], [-1.53, 2.17, 9.41], [-0.0, 6.5, 11.55], [1.53, 4.33, 11.58], [-0.0, 4.33, 13.7], [-1.53, 2.17, 13.71], [-0.01, 6.49, 15.91], [1.53, 4.3, 15.88], [0.0, 4.33, 18.13], [-1.53, 2.17, 17.85], [-1.54, 2.14, 31.19], [-1.54, 5.39, 31.08], [-0.0, 4.31, 28.5], [-3.06, 3.23, 28.59], [-1.54, 2.14, 25.89], [-1.54, 5.39, 25.89], [-0.0, 4.31, 23.19], [-3.03, 3.2, 23.31], [-1.53, 2.15, 20.57], [-1.6, 5.38, 20.55], [-4.6, 4.3, 31.19], [1.53, 3.22, 31.08], [-3.06, 6.47, 28.5], [-0.0, 1.06, 28.59], [-4.6, 4.31, 25.89], [1.53, 3.22, 25.89], [-3.06, 6.47, 23.28], [-0.04, 1.08, 23.3], [-4.59, 4.31, 20.78], [1.61, 3.26, 20.55]], "relaxed_positions_A": [[-3.06, 6.5, 7.21], [-1.52, 4.33, 7.38], [-3.06, 4.33, 9.34], [-1.53, 6.5, 9.41], [-3.07, 6.5, 11.55], [-1.53, 4.33, 11.58], [-3.06, 4.33, 13.73], [-1.53, 6.5, 13.71], [-3.06, 6.5, 15.91], [-1.53, 4.35, 15.87], [-3.04, 4.36, 18.05], [-1.5, 6.56, 17.97], [0.01, 2.17, 7.21], [-4.59, 4.33, 7.38], [-6.12, 4.33, 9.34], [-4.59, 6.5, 9.41], [-0.0, 2.17, 11.55], [-4.59, 4.33, 11.58], [-3.06, 8.67, 13.73], [-4.6, 6.5, 13.71], [0.01, 2.17, 15.91], [-4.6, 4.33, 15.86], [3.04, 4.31, 18.05], [-4.62, 6.43, 17.97], [-3.06, 2.17, 7.21], [1.54, 4.33, 7.38], [0.0, 4.33, 9.34], [-1.53, 2.17, 9.41], [-0.0, 6.5, 11.55], [1.53, 4.33, 11.58], [-0.0, 4.33, 13.72], [-1.53, 2.17, 13.71], [-0.01, 6.49, 15.91], [1.53, 4.32, 15.87], [0.0, 4.33, 18.18], [-1.53, 2.16, 17.88], [-1.53, 2.14, 30.98], [-1.53, 5.39, 30.87], [0.0, 4.31, 28.29], [-3.06, 3.23, 28.38], [-1.53, 2.15, 25.69], [-1.53, 5.39, 25.69], [0.0, 4.31, 23.12], [-3.04, 3.21, 23.17], [-1.53, 2.15, 20.6], [-1.56, 5.37, 20.53], [-4.59, 4.31, 30.98], [1.53, 3.22, 30.87], [-3.06, 6.48, 28.29], [0.0, 1.07, 28.38], [-4.59, 4.31, 25.69], [1.53, 3.23, 25.69], [-3.06, 6.48, 23.16], [-0.02, 1.09, 23.17], [-4.59, 4.31, 20.74], [1.57, 3.26, 20.54]], "largest_force_eV_per_A": 0.019}, "run_times": ["structure search with the learned potential PET-MAD and D3 (56 atoms): 75 s on 16 vCPUs (AMD EPYC).", "r²SCAN+rVV10 relaxation of a slab in our DFT code, 2 runs (20 to 56 atoms): 76 to 287 s each on 16 vCPUs (AMD EPYC).", "r²SCAN+rVV10 single point of a slab in our DFT code, 2 runs (20 to 56 atoms): 56 to 298 s each on 16 vCPUs (AMD EPYC).", "r²SCAN+rVV10 relaxation of a slab in our DFT code (36 atoms): 33 s on 16 vCPUs (Intel Xeon).", "r²SCAN+rVV10 single point of a slab in our DFT code (36 atoms): 21 s on 16 vCPUs (Intel Xeon)."]}